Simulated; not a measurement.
{"formula": "Y2CuGe", "space_group": "P2_1/m", "property": "relaxed structure and formation energy", "method": {"name": "r²SCAN", "program": "dft", "known_error": "On alloys and other crystals with few anions or none in our tests, it missed measured formation enthalpies by 0.05 eV per atom and volumes by 1.5% on average. Its competing phases and elements may have used any of our builds. Put on one zero, their energies agreed within 0.13 meV per atom in nine of ten, but about one magnetic run in fifty ended in another state."}, "notes": ["A learned potential took the relaxation's first steps, and DFT finished it. No distortion of lower symmetry was looked for, except any that an order of spins or orbitals brings, so the crystal may be unstable against one.", "The hull is built from a list of measured and predicted phases of these elements, in the same method. Most of those were relaxed by a learned potential and then loosely by DFT, which in a few left the potential's cell as it was.", "In our tests the cohesive energies of 22 transition metals missed by 0.4 eV per atom on average, and a compound carries its elements' errors in proportion.", "The states at the Fermi level are averaged over about 0.1 eV.", "A label such as Y1 counts that element's sites, in the structure's order.", "The formation energy is relative to hcp Y (ferromagnetic in r²SCAN, unlike the real metal; the moments lower that metal by about 40 meV per Y atom), fcc Cu and diamond Ge.", "r²SCAN can give a metal moments that are too large, or that the real one lacks, and can choose the wrong order."], "caution": "Some of these results are doubtful; see the notes after them.", "structure": {"cell": {"a": 5.883, "b": 4.154, "c": 7.767, "beta": 109.48}, "sites": [["Y", "2e", 0.2062, 0.25, 0.4152], ["Y", "2e", 0.2147, 0.25, 0.9387], ["Cu", "2e", 0.628, 0.25, 0.7797], ["Ge", "2e", 0.6506, 0.25, 0.2906]], "relaxed_in": "r²SCAN", "before_relaxation": {"source": "a calculated one from the Alexandria database", "space_group": "P2_1/m", "cell": {"a": 5.87, "b": 4.184, "c": 7.861, "beta": 110.2}, "sites": [["Y", "2e", 0.2125, 0.25, 0.4179], ["Y", "2e", 0.2157, 0.25, 0.9377], ["Cu", "2e", 0.6343, 0.25, 0.7836], ["Ge", "2e", 0.6585, 0.25, 0.2899]]}}, "values": {"formation_energy_eV_per_atom": -0.657, "energy_above_hull_meV_per_atom": 39, "cohesive_energy_eV_per_atom": 4.66, "band_gap_eV": 0.0, "states_at_fermi_level_per_eV_per_atom": 0.49, "unenhanced_sommerfeld_coefficient_mJ_per_K2_per_mol_of_atoms": 1.16, "density_g_per_cm3": 5.83, "volume_Å3_per_atom": 22.37, "magnetic_order": "ferromagnetic", "kind_of_order_is_decided_in_this_method": false, "net_moment_μB_per_formula_unit": 0.86, "dimensions_of_bonding": 3, "is_polar": false, "nearest_neighbours_Å": {"Cu–Ge": 2.59, "Y–Cu": 2.92}, "neighbours": {"Y1": "3 Cu (2 at 2.92 and 1 at 3.08 Å), 4 Ge (2 at 2.99 and 2 at 3.08 Å) and 5 Y (2 at 3.67, 1 at 3.72 and 2 at 3.75 Å)", "Y2": "4 Cu (2 at 2.93, 1 at 3.07 and 1 at 3.26 Å), 3 Ge (2 at 3.01 and 1 at 3.06 Å) and 7 Y at 3.63 to 3.79 Å", "Cu": "2 Ge at 2.59 Å (107° apart) and 7 Y at 2.92 to 3.26 Å", "Ge": "2 Cu at 2.59 Å (107° apart) and 7 Y at 2.99 to 3.08 Å"}, "lowest_mixture_of_other_formulas": [{"formula": "YCu2", "space_group": "Imma", "share_of_atoms": 0.375, "formation_energy_eV_per_atom": -0.244, "structure_is_from": "the Materials Project"}, {"formula": "Y5Ge3", "space_group": "P6_3/mcm", "share_of_atoms": 0.333, "formation_energy_eV_per_atom": -0.927, "structure_is_from": "the Materials Project"}, {"formula": "Y4Ge3", "space_group": "I-43d", "share_of_atoms": 0.292, "formation_energy_eV_per_atom": -1.013, "structure_is_by_analogy": true}], "energy_above_that_mixture_meV_per_atom": 39}, "notes_on_the_results": {"notes": ["A rougher run with slight opposed spins ended close enough in energy to parallel spins that those may not be the lowest, so the kind of order isn't decided.", "Another structure of this formula, one from OQMD in space group Amm2, lies 2 meV per atom below the crystal, which counts as a tie, and has nearly the same volume."]}, "run_times": {"relaxation_and_ground_state": ["The learned potential PET-MAD, first guess at the structure, which DFT may not use (8 atoms): 13 s on 4 vCPUs (AMD EPYC).", "r²SCAN single point, 6 runs (8 atoms): from 17 s (48 k-points, spin-polarised) to 1.9 min (200 k-points, spin-polarised, light settings) on 4 vCPUs, summing to 3.8 min.", "r²SCAN single point, 14 runs: from 13 s (8 atoms, 216 k-points, spin-polarised, light settings) to 2.4 min (32 atoms, 72 k-points, spin-polarised, light settings) on 16 vCPUs, summing to 8.9 min.", "r²SCAN relaxation, 2 runs (8 atoms): 15 s (200 k-points, 5 steps) and 47 s (240 k-points, spin-polarised, 7 steps) on 16 vCPUs (Intel Xeon).", "r²SCAN single point with band energies (8 atoms, 490 k-points, bands at 326 k-points, spin-polarised): 16 s on 16 vCPUs (AMD EPYC).", "Together these used 3.0 vCPU-hours."]}}